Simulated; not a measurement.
{"formula": "CaAg2O4", "space_group": "I4_1/a", "property": "point defect", "of": {"defect": "interstitial Ag"}, "method": {"name": "HSE06 supercell at one k-point, with the atoms held where r²SCAN left them after a search in PBEsol, and corrected for its size", "program": "VASP 6.6.1, with our DFT code for the band gap and the permittivities, and pydefect 0.10.1 for the correction"}, "notes": ["Charges from +3 to −1 were calculated, in a supercell of 70 atoms whose images lie 10.1 Å apart. There, at one mean-value k-point, away from Γ, VASP relaxed 19 defect structures with PBEsol, and then, with r²SCAN, the best at each charge that the defect held. A relaxation stops, often at its first step in the second functional, once it is predicted to gain under 4 meV more in the first or 8 meV in the second, and that gain is counted. One that runs out of steps may have up to 50 meV left. The size correction (after Kumagai and Oba) uses a static permittivity of 10.5 to 13.5 by axis.", "Each charge's spin was chosen at a k-point that splits degenerate levels, and in PBEsol unless another came close there, so a higher one may be the true one. Only its likeliest places were calculated, so a lower one may have been missed. Only the nearest neighbours are listed, so longer bonds may be left out.", "The remaining notes are on the crystal's structure and ground state.", "In our tests on oxides and fluorides of Cu or Ag that is beyond divalent, the gap in r²SCAN was typically 45 to 65% narrower than HSE06's, which may itself be too wide."], "caution": "Some of these results are doubtful; see the notes after them.", "values": {"host_band_gap_eV": 2.48, "stable_charges": [3, 2, 1, 0], "further_charges_may_be_stable": true, "transition_levels": [{"charges": "+3/+2", "above_valence_band_eV": 0.14, "below_conduction_band_eV": 2.34}, {"charges": "+2/+1", "above_valence_band_eV": 1.13, "below_conduction_band_eV": 1.35}, {"charges": "+1/0", "above_valence_band_eV": null, "below_conduction_band_eV": null}]}, "structure": {"origin_choice": 2, "cell": {"a": 5.939, "c": 10.056}, "sites": [["Ag", "8c", 0, 0, 0], ["Ca", "4b", 0, 0.25, 0.625], ["O", "16f", 0.1488, 0.0456, 0.8233]], "relaxed_in": "r²SCAN", "starting_structure": "a calculated one from the Materials Project"}, "ground_state": {"method": "r²SCAN", "program": "our DFT code", "energy_above_hull_meV_per_atom": 0, "magnetic_order": "none"}, "notes_on_the_results": {"notes": ["VASP then ran HSE06 on three of the defect's structures and on the perfect cell, with the atoms held. Those are the states that were stable in r²SCAN or might become so, with any other spin that lay lowest in PBEsol but that neither of the two could hold, and the hybrid hasn't tested any other charge. The valence-band top is the perfect cell's highest level, moved by r²SCAN's step from its k-point to the true top, and the gap of 2.5 eV is HSE06's by our DFT code.", "As the Fermi level rises through the gap, the defect's charge goes from +3 to +2, then +1, then 0. (+3/+2) lies 0.14 eV above the valence-band top and 2.34 eV below the conduction-band bottom. (+2/+1) lies 1.13 eV above the valence-band top and 1.35 eV below the conduction-band bottom. (+1/0) isn't settled: at a charge of 0, its electron might trap itself in so polar a crystal, and no distortion that would trap it was calculated. It isn't known whether the defect can turn negative.", "Counting from the valence-band top, the study from r²SCAN's energies, in the same gap, has (+3/+2) at 0.54 eV; (+2/+1) at 1.30 eV; (+1/0) not settled.", "At a charge of +3, it has 4 O at 1.99 to 2.18 Å, and one Ca atom has moved 1.0 Å away from it. At a charge of +2, with one unpaired electron and 52% of the atoms' spin on one Ag and one O, it has 4 O at 2.03 to 2.31 Å, and one Ca atom has moved 0.9 Å away from it. At a charge of +1, it has 3 O at 2.04 to 2.22 Å, and one Ca atom has moved 0.8 Å away from it.", "At a charge of +3, HSE06 leaves a force of 0.8 eV/Å, net of any in the perfect cell, on an atom, so that state might gain up to some tenths of an eV by relaxing.", "Where Ag has a partly filled d or f shell, its levels are less sure, since its structures and spins come from semilocal functionals, and a hybrid too can misplace such a shell. That near the valence-band top, and at so high a charge, (+3/+2) may not lie in the gap at all, given the error of the correction for the cell's size.", "HSE06 often makes so wide a gap too narrow, by a few tenths of an eV or, in the widest, by over 2 eV, so levels may lie further from one edge or both than is given, and one just inside the true gap may be missed.", "The remaining notes are on the crystal's structure and ground state.", "Learned potentials relaxed some other structures of this formula and put them higher, and DFT didn't calculate them, so one may still be lower."], "on_the_method": {"known_error": "This sort of defect wasn't checked systematically, but donors' levels deeper than 0.1 eV were 0.3 eV from measured ones on average, and anion vacancies' 0.5 eV."}}, "run_times": {"this_property": ["Our DFT code, r²SCAN single point (14 atoms, 4×4×4 k-mesh): 6 s on 4 vCPUs (Intel Xeon Platinum 8488C).", "Our DFT code, HSE06 single point with band energies (14 atoms, 5×5×5 k-mesh, bands at 2 k-points): 89 s on 16 vCPUs (Intel Xeon).", "Our DFT code, r²SCAN single point with band energies (14 atoms, 5×5×5 k-mesh, bands at 4 k-points): 15 s on 4 vCPUs (Intel Xeon).", "Our DFT code, r²SCAN DFPT Γ-point phonons, permittivity and Born charges with their ground state (14 atoms, 128 k-points, further k-points of its own for the field's response): 41 s on 16 vCPUs (AMD EPYC).", "pydefect, finite-size charge corrections, 22 runs: 2 to 4 s each on 4 vCPUs, summing to 52 s.", "Its runs, timed or not, include those on the perfect crystal, and the semilocal search for the defect's structures."]}}